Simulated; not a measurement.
{"formula": "K4U3NbO12", "space_group": "Im-3m", "property": "orbital make-up of the electronic states", "method": {"name": "r²SCAN+U (U = 1 eV on uranium), with Löwdin's projections of the states", "program": "dft", "known_error": "We haven't tested it with a U on an f shell, and without a U another choice of orbitals often changes a share by 10 to 60% of itself, and typically moves a centre by 0.1 eV, or by 0.3 for an early metal's d and 0.7 for a metal's p."}, "notes": ["The DFT code projects the states on free atoms' orbitals, made orthogonal by Löwdin's method, and our own script averages over energy, so counts and shares are approximate.", "A shell's centre is the mean energy of the middle 80% of its filled states, over all its element's atoms, and its marks are the means around their 10% and 90% points. Its count includes its share of the bonds, so a formally empty shell has one too.", "What a shell has below the lowest energy that is counted, as in the 2s bands of N, O and F, is left out, so its count can be short.", "Energies are from the valence-band top, and states are counted down to −12 eV, or −17 for K 3p. A shell may have gaps between its marks, so its centre is a mean and needn't be a level. Weight in a distant band can pull a mark far out, and the centre too.", "The U lowers the filled states of the shell that it acts on and raises the empty ones, so these figures depend on its size.", "In reality the 5f states of U are much changed by spin–orbit coupling and by correlation, which are left out, so their figures are only a rough guide.", "The shares of the highest filled and the lowest empty state are means over any states that are degenerate with them. Those within 0.3 eV can differ, since a flatter band nearby can outweigh that state.", "The rest of the states lies in shells that aren't named, such as most elements' outer s, or in no orbital, as between the atoms. Most metals' empty p shells aren't projected on, so their neighbours' counts and shares take in part of that weight.", "The d shell of U is wide enough to take in part of the neighbours' states, so its weight in the filled states can be too high.", "The remaining notes are on the crystal's structure and ground state.", "The ground state's moments on uranium are the spins alone, without the orbital moments that spin–orbit coupling brings. The real moments on uranium, and their order, may be quite different, or they may vanish.", "In our tests on UO₂, CeO₂ and CeF₃, the gap in r²SCAN+U was about 1 to 3 eV too narrow (against the measured gaps in Chen and Kaltsoyannis, J. Phys. Chem. C 126, 11426, 2022; Lukens et al., Chemical Science, 2023; and Itoh et al., Journal of Luminescence, 2009).", "With spin–orbit coupling a gap in r²SCAN+U is usually too narrow, so it needn't be nearer the real one than the gap without.", "r²SCAN+U can choose the wrong magnetic order, or give one to a crystal that really has none."], "caution": "The crystal's structure or ground state is in some doubt; see the notes after the results.", "values": {"filled_shells": {"K 3p": {"electrons_per_atom": 6.0, "centre_eV": -12.62, "lower_mark_eV": -12.7, "upper_mark_eV": -12.5}, "U 6d": {"electrons_per_atom": 1.6, "centre_eV": -3.88, "lower_mark_eV": -5.0, "upper_mark_eV": -2.6}, "U 5f": {"electrons_per_atom": 2.6, "centre_eV": -1.56, "lower_mark_eV": -3.6, "upper_mark_eV": 0.0}, "Nb 4d": {"electrons_per_atom": 2.5, "centre_eV": -3.89, "lower_mark_eV": -4.9, "upper_mark_eV": -2.9}, "O 2p": {"electrons_per_atom": 4.7, "centre_eV": -2.78, "lower_mark_eV": -4.5, "upper_mark_eV": -1.3}}, "shares_within_0.3_eV_of_the_valence_band_top_percent": {"U 5f": 100}, "shares_within_0.3_eV_of_the_conduction_band_bottom_percent": {"U 5f": 77, "Nb 4d": 14, "O 2p": 5, "U 6d": 2, "the rest": 3}, "shares_of_the_highest_filled_state_percent": {"U 5f": 100}, "shares_of_the_lowest_empty_state_percent": {"U 5f": 69, "Nb 4d": 25, "O 2p": 4, "the rest": 2}}, "structure": {"cell": {"a": 8.464}, "sites": [["K", "8c", 0.25, 0.25, 0.25], ["U", "6b", 0, 0.5, 0.5], ["Nb", "2a", 0, 0, 0], ["O", "12d", 0.25, 0, 0.5], ["O", "12e", 0.2391, 0, 0]], "relaxed_in": "r²SCAN+U (U = 1 eV on uranium)", "starting_structure": "a calculated one from the Alexandria database"}, "ground_state": {"method": "r²SCAN+U", "program": "dft", "energy_above_hull_meV_per_atom": 22, "magnetic_order": "antiferromagnetic"}, "notes_on_the_results": {"notes": ["The highest energy at which K 3p holds most of the states is −12.49 eV, and the next band begins 6.85 eV above that.", "The remaining notes are on the crystal's structure and ground state.", "The electrons with a U may settle in several states, and this is the lowest that a search found in this cell.", "The ground state's band edges weren't searched for again with spin–orbit coupling, so its gap with that may be too wide."]}, "run_times": {"this_property": ["r²SCAN+U single point with density of states (40 atoms, 3×3×3 k-mesh, 7×7×7 k-mesh for the density of states, spin-polarised): 54 s on 16 vCPUs (Intel Xeon)."]}}